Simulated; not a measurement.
{"formula": "Sr2Bi2O5", "space_group": "Ima2", "property": "refractive index and optical absorption", "method": {"name": "r²SCAN with spin–orbit coupling, by independent particles, with the shift that would give HSE06's gap without the coupling, and without excitons, local fields or phonons", "program": "dft", "known_error": "In our tests it missed 15 measured gaps of compounds of Tl, Pb or Bi by 0.4 eV on average, mostly too low, and eight refractive indices were 4% too high."}, "notes": ["Each transition is smeared by 0.1 eV, which limits how well an onset is placed.", "The remaining notes are on the crystal's structure and ground state.", "With spin–orbit coupling a gap in r²SCAN is usually too narrow, so it needn't be nearer the real one than the gap without."], "caution": "The crystal's structure or ground state is in some doubt; see the notes after the results.", "values": {"refractive_index_at_long_wavelengths": 2.24, "electronic_permittivity": 5.03, "refractive_index_at_589_nm": 2.43, "refractive_index_at_589_nm_by_polarisation": {"along a": 2.44, "along b": 2.49, "along c": 2.37}, "birefringence_at_long_wavelengths": 0.065, "birefringence_at_589_nm": 0.124, "abbe_number": null, "onset_of_direct_absorption_at_1_per_μm_eV": 2.27, "onset_above_band_gap_eV": 0.1, "onset_of_direct_absorption_at_10_per_μm_eV": 3.11, "direct_absorption_at_589_nm_per_μm": 0, "efficiency_of_an_ideal_solar_cell_0.5_μm_thick_by_direct_absorption_percent": 15.9}, "structure": {"cell": {"a": 15.73, "b": 6.331, "c": 6.457}, "sites": [["Sr", "8c", 0.1205, 0.0137, 0], ["Bi", "4a", 0, 0, 0.4674], ["Bi", "4b", 0.25, 0.5129, 0.0379], ["O", "4b", 0.25, 0.2064, 0.9247], ["O", "8c", 0.0456, 0.2093, 0.7039], ["O", "8c", 0.146, 0.6363, 0.8644]], "relaxed_in": "r²SCAN", "starting_structure": "a calculated one from the Alexandria database"}, "ground_state": {"method": "r²SCAN", "program": "dft", "energy_above_hull_meV_per_atom": 121, "magnetic_order": "none"}, "notes_on_the_results": {"notes": ["Every transition is moved up by 0.51 eV, which without the coupling would make the least direct gap 2.82 eV, as in HSE06. The coupling narrows r²SCAN's least direct gap by 0.64 eV, to 1.67 eV, which the shift makes 2.18 eV. It narrows r²SCAN's band gap by 0.50 eV, and the same change turns the 2.68 eV in HSE06 into 2.18 eV.", "Some polarisation reaches 1 per μm at 2.21 eV, and at 2.52 eV all of them do, a spread of 0.31 eV. By axis, it is first reached at 2.30 eV along a, 2.21 eV along b and 2.52 eV along c.", "Up to 9 eV, the mean ε₂, smoothed by 0.1 eV, has peaks of 3.8 at 4.1 eV and 5.7 at 5.1 eV.", "The mean index rises by 0.1594 from 656 to 486 nm, for an Abbe number of 9.0, which doesn't count, since the crystal absorbs at or near those wavelengths.", "Sunlight (AM1.5G) offers 11.1 mA/cm² above the band gap of 2.18 eV, of which a film 500 nm thick on a mirror, with no reflection at its front, absorbs 9.3. With only the radiative loss of a perfect absorber with that gap, a film's efficiency would be 15.9%.", "Without the coupling, by the same functional and shift, absorption would reach 1 per μm at 3.01 eV, which is 0.33 eV above its band gap of 2.68 eV; the spread between polarisations would be 0.57 eV; the index at 589 nm would be 2.31; the Abbe number would be 12.3; a film's efficiency would be 4.6%.", "The remaining notes are on the crystal's structure and ground state.", "The crystal lies 121 meV per atom above another structure of this formula, one from the Materials Project in space group Pnma.", "Without spin–orbit coupling, a wide gap in r²SCAN of an oxide of Bi is typically within about 10% of the measured edge of absorption."]}, "run_times": {"this_property": ["r²SCAN single point (18 atoms, 32 k-points): 11 s on 4 vCPUs (AMD EPYC).", "HSE06 single point with band energies (18 atoms, 32 k-points, bands at 3 k-points): 36 s on 16 vCPUs (AMD EPYC).", "r²SCAN+SOC single point with band energies (18 atoms, 32 k-points, with a search for the band edges over many further k-points): 28 s on 16 vCPUs (Intel Xeon).", "r²SCAN+SOC single point with independent-particle optics (18 atoms, 64 k-points, 1,728-point k-mesh for the optics, 328 bands): 21 min on 16 vCPUs (Intel Xeon).", "r²SCAN single point with independent-particle optics (18 atoms, 64 k-points, 1,728-point k-mesh for the optics, 164 bands): 1.9 min on 16 vCPUs (AMD EPYC).", "r²SCAN single point with independent-particle optics (18 atoms, 72 k-points, 36-point k-mesh for the optics, 164 bands, k·p interpolation between the k-points): 83 s on 4 vCPUs (AMD EPYC).", "Together these used 6.5 vCPU-hours."]}}